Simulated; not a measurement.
{"formula": "Ca11Pd4In9", "space_group": "Cmmm", "property": "plasma frequency and Fermi velocity", "method": {"name": "r²SCAN", "program": "The DFT code and BoltzTraP2 26.3.1", "known_error": "In our tests on 28 metals, its plasma frequencies missed the measured ones by 13% in the median and were mostly too high, most of all in the magnets Fe and FeSn, at 1.7 and 2.6 times the measured."}, "notes": ["BoltzTraP2 interpolated the bands from 2934 irreducible k-points. The sums over the Fermi surface are at 300 K, without spin–orbit coupling. The plasma frequency is Drude's, unscreened. All electrons are taken to have one mean free path λ, which isn't calculated. Correlations that make electrons heavier are left out."], "structure": {"cell": {"a": 14.836, "b": 22.421, "c": 3.717}, "sites": [["Ca", "2a", 0, 0, 0], ["Ca", "4g", 0.3087, 0, 0], ["Ca", "4i", 0, 0.1608, 0], ["Ca", "4i", 0, 0.3736, 0], ["Ca", "8p", 0.2419, 0.1721, 0], ["Pd", "8q", 0.1522, 0.3991, 0.5], ["In", "2c", 0.5, 0, 0.5], ["In", "8q", 0.1022, 0.2674, 0.5], ["In", "8q", 0.151, 0.0702, 0.5]], "relaxed_in": "r²SCAN", "starting_structure": "a calculated one from the Alexandria database"}, "values": {"plasma_frequency_eV": 3.24, "rms_fermi_velocity_1e5_m_per_s": 4.25, "resistivity_times_mean_free_path_1e-16_ohm_m2": 21.8, "lowest_plasma_frequency_eV": 2.34, "highest_plasma_frequency_eV": 4.12, "resistivity_times_mean_free_path_along_best_axis_1e-16_ohm_m2": 16.3, "resistivity_times_mean_free_path_along_worst_axis_1e-16_ohm_m2": 34.0}, "ground_state": {"method": "r²SCAN", "program": "dft", "energy_above_hull_meV_per_atom": 26, "magnetic_order": "none"}, "notes_on_the_results": {"notes": ["The plasma frequency is 4.12 eV along c, 3.02 along a and 2.34 along b, with a root mean square of 3.24. On their own k-mesh, these sums have 0.57 states per eV and atom at the Fermi level.", "The resistivity times λ is 16.3 × 10⁻¹⁶ Ω m² along c, 21.4 along a and 34.0 along b, with a harmonic mean of 21.8."]}, "run_times": {"this_property": ["r²SCAN single point with band energies, 15 runs (24 atoms, 99 k-points): from 41 s (bands at 36 k-points) to 3.3 min (bands at 527 k-points) on 16 vCPUs (Intel Xeon), summing to 36 min.", "BoltzTraP2, band interpolation and Boltzmann transport, 6 runs (24 atoms, 13 bands): from 3 s (36 irreducible k-points) to 63 s (2,934 irreducible k-points) on 4 vCPUs (AMD EPYC), summing to 88 s.", "Together these used 9.6 vCPU-hours."]}}